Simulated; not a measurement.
{"property": "adsorption energy", "adsorbate": "HfCp2Cl2", "adsorbate_name": "dichlorobis(cyclopentadienyl)hafnium", "adsorbate_formula": "C10H10Cl2Hf", "surface": "W(110), with half a layer of O in threefold hollows (2×1)", "series": ["Adsorption of compounds of Hf on W(110), with half a layer of O in threefold hollows (2×1), changing the ligands", "Adsorption of HfCp2Cl2 on metals with adsorbed O, changing the metal, with its usual cover of O"], "definition": "The energy of the slab with one adsorbate, less those of the relaxed clean slab and the free adsorbate, so that a negative one means binding. It has no zero-point, thermal or spin–orbit term.", "method": "Plane-wave PAW DFT, with a dipole correction and Gaussian smearing of 0.2 eV, extrapolated to none. r²SCAN+rVV10 relaxed the slabs at a cutoff of 570 eV with a Γ-centred 3×3 mesh. rev-vdW-DF2 and vdW-DF2 each relaxed the lowest structure and its references again, with no search of its own (so a looser form may be lower in it) and with the slab scaled to its own lattice, at 510 eV (570 for vdW-DF2). The free adsorbate is in a box, at Γ with 0.01 eV of smearing, relaxed from a conformer that the learned potential OrbMol chose. The DFT code's cutoffs are the middle of a smooth edge, and its single points have its search for lower electronic states. The slab's runs have no spin.", "slab": "The slab was cut from the bulk crystal, with 4 atomic layers. The lowest 2 are held at the bulk's places. Its cell has 64 W and 8 O, and one adsorbate on one side, which is 0.88 per nm².", "search": "The learned potential PET-MAD with D3 and another learned potential proposed poses from 240 starts and 48 further moves. DFT took a few steps in 14 trials, and went on to relax 4. The search was for the whole molecule, and didn't look for its reactions, whose products may lie much lower. A further search with PET-MAD, from 80 more starts, let the molecule's ligands slip on its metal, and DFT's trials include its best whole poses. Starts were put in contact, so a barrier may lie between the gas and a structure here.", "known_errors": "This sort of face wasn't checked against measurements. On others r²SCAN+rVV10 mostly bound small adsorbates too strongly, with mean errors of 23% for atoms, radicals and CO on bare metals, 31% for other molecules there and 41% on bare conducting compounds. Against the RPA on its own structures, on Cu, Ru, Mo and TiN, r²SCAN+rVV10 bound molecules more strongly by 0.42 eV on average (44%, in 38 cases), and atoms and radicals by 0.45 eV (12%, in 17). rev-vdW-DF2 did so by 21% and 13%. In 70 random cases, two searches that were at least as thorough as this one differed by over 0.05 eV in five (by up to 1.2 eV, or about 50%), and in a sixth only one of them found a minimum with the molecule whole. So a lower structure is missed in a few per cent or more. In 25 cases, 1.3 to 2 times the area moved the energy by 0.02 eV on average (1%), and 0.19 at most. On ten metallic faces two more held layers moved CO's and O's energies by 0.06 eV on average (2%), and by 0.13 at most.", "adsorption_energy_eV": {"r²SCAN+rVV10": -1.59, "rev-vdW-DF2": -1.27, "vdW-DF2": -0.82}, "agreement": "The 3 functionals agree on the sign. They span 0.77 eV, or 48% of r²SCAN+rVV10's value.", "log10_of_the_desorption_rate_per_s": {"about": "Only an estimate, which takes the binding energy for the barrier. Its prefactor of 1e16 per second is assumed, and could be off by two or three powers of ten. Each 0.1 eV of error in the energy is about another, and r²SCAN+rVV10 mostly binds too strongly, so the true rate is probably higher, and may lie outside the range. A reaction may come first.", "150 °C": {"r²SCAN+rVV10": -3, "range_over_the_functionals": [-3, 6]}, "300 °C": {"r²SCAN+rVV10": 2, "range_over_the_functionals": [2, 9]}}, "in_r²SCAN+rVV10": {"geometry": {"about": "A bond here is a distance within 0.4 Å of the sum of two covalent radii, or 0.3 Å with H.", "binding": "Its Hf is bonded to 1 O of the surface; 1 of its Cl is bonded to 1 W of the surface; 1 of its Cl is bonded to 2 W of the surface.", "bonds_to_the_surface": {"adsorbate Hf (which had bonds to 10 C and 2 Cl) to surface O (which had bonds to 3 W)": {"ang": [2.19], "bond_index_ICOBI": [0.49]}, "adsorbate Cl (which had bonds to 1 Hf) to surface W (which had 1 O among its neighbours)": {"ang": [2.62, 2.69], "bond_index_ICOBI": [0.31, 0.24]}, "adsorbate Cl (which had bonds to 1 Hf) to surface W (which had 2 O among its neighbours)": {"ang": [2.83], "bond_index_ICOBI": [0.15]}}, "height_of_its_lowest_Cl_over_the_outermost_O_ang": 1.27, "its_most_changed_bonds_free_and_adsorbed_ang": {"Hf–Cl": [[2.395, 2.736], [2.396, 2.63]], "Hf–C": [[2.492, 2.548], [2.506, 2.544], [2.507, 2.542], [2.494, 2.524]]}, "largest_move_in_the_slab_but_for_H_ang": {"O": 0.21}, "shortest_distance_to_its_periodic_images_ang": 4.85}, "parts_of_the_energy_eV": {"straining_the_slab": 0.47, "straining_the_adsorbate": 1.35, "between_its_periodic_images_without_the_slab": 0.0, "joining_the_two_in_those_shapes": -3.41}, "rVV10's_term_within_the_whole_eV": -1.05, "bader_charges_e": {"net_on_the_adsorbate's_atoms": 0.14, "at_its_closest_bonds_before_and_after": {"adsorbate Hf (which had bonds to 10 C and 2 Cl)": [2.25, 2.29], "surface O (which had bonds to 3 W)": [-1.14, -1.27], "surface W (which had 1 O among its neighbours)": [0.38, 0.42], "adsorbate Cl (which had bonds to 1 Hf)": [-0.67, -0.65]}}, "dipole_of_the_free_adsorbate_debye": 4.33, "work_function_clean_and_covered_eV": [5.13, 3.42], "d_band_centre_of_the_clean_site_from_the_fermi_level_eV": {"W": -0.18}, "other_relaxed_structures": [{"binding": "1 of its Cl is bonded to 2 W of the surface; 1 of its Cl is bonded to 1 W of the surface.", "closest_bonds": ["adsorbate Cl (which had bonds to 1 Hf) to surface W (which had 1 O among its neighbours), 2.80 Å", "adsorbate Cl (which had bonds to 1 Hf) to surface W (which had 2 O among its neighbours), 2.90 Å"], "energy_from_the_same_zero_eV": -1.28}], "structure": {"about": "In Å, from the slab's nearest atom, with z along the outward normal.", "cell_ang": [[10.951, 0.0, 0.0], [-3.65, 10.325, 0.0], [0.0, 0.0, 29.0]], "adsorbate": ["Hf 0.02 0.12 2.19", "C -0.28 2.00 3.79", "C -0.91 2.43 2.60", "C -2.03 1.60 2.37", "C -2.11 0.68 3.46", "C -1.06 0.95 4.34", "H 0.61 2.44 4.22", "H -0.58 3.22 1.95", "H -2.71 1.65 1.54", "H -2.86 -0.09 3.57", "H -0.86 0.43 5.26", "C 2.32 -0.42 3.12", "C 1.41 -0.56 4.18", "C 0.52 -1.62 3.87", "C 0.94 -2.18 2.63", "C 2.03 -1.43 2.16", "H 3.11 0.31 3.05", "H 1.39 0.06 5.07", "H -0.29 -1.98 4.47", "H 0.48 -3.00 2.12", "H 2.58 -1.60 1.25", "Cl -1.87 -1.50 1.34", "Cl 1.81 1.90 1.13"], "nearest_atoms_of_the_slab": ["O 0.00 0.00 0.00", "O -1.05 2.55 -0.19", "O 0.78 -2.66 -0.18", "W -1.62 -0.94 -1.21", "W 3.01 1.67 -1.27", "W 0.39 1.64 -1.30", "W -2.48 1.69 -1.38", "W 1.27 -0.98 -1.32", "W 3.88 -0.88 -1.36", "O 4.50 2.54 -0.12", "O -1.95 5.10 -0.16", "W 2.19 -3.57 -1.31", "O -4.71 -2.66 -0.15", "W -0.55 4.19 -1.33", "O 5.34 -0.07 -0.15", "W 2.08 4.30 -1.37", "W -4.22 -1.01 -1.30", "W -0.66 -3.49 -1.37", "W -3.30 -3.59 -1.30", "W -5.09 1.59 -1.30", "O 3.52 5.09 -0.16", "W 4.81 -3.47 -1.35"]}}, "as_the_other_functionals_relaxed_it": {"rev-vdW-DF2": {"lattice_longer_by_percent": 0.3, "bond_from_its_Hf_to_O_ang": 2.21}, "vdW-DF2": {"lattice_longer_by_percent": 2.7, "binding": "Its Hf is bonded to 1 O of the surface; 2 of its Cl are each bonded to 1 W of the surface.", "bond_from_its_Hf_to_O_ang": 2.28}}, "orbital_levels_from_the_vacuum_eV": {"about": "An empty level within 1.2 eV of the vacuum is left out.", "r²SCAN+rVV10": {"free_adsorbate": {"highest_filled": -6.08, "lowest_empty": -2.2}}}, "runs_below": "They are those on the slab with its adsorbate, and any that ran out of memory. The references' had like inputs, and are left out with their warnings. The first steps were stopped after six on purpose, which the DFT code can call a failure.", "run_times": ["relaxations with a learned potential, and not DFT (95 atoms): 47 s on one shared H100.", "search for poses with the learned potential PET-MAD-S 1.6.0 and D3, 2 runs (95 atoms): 708 to 1,445 s each on 16 vCPUs (Intel Xeon).", "r²SCAN+rVV10 first steps from several poses in the DFT code, 4 runs (95 atoms): 898 to 4,953 s each on 8 vCPUs (AMD EPYC, Intel Xeon).", "r²SCAN+rVV10 relaxation, 4 runs (95 atoms): 192 to 4,328 s each on 8 vCPUs (AMD EPYC, Intel Xeon).", "r²SCAN+rVV10 single point, 2 runs (95 atoms): 232 to 502 s each on 16 vCPUs (AMD EPYC).", "run in the DFT code that needed more memory, 2 runs: 307 to 581 s each on 8 vCPUs (Intel Xeon).", "rev-vdW-DF2 relaxation (95 atoms): 908 s on 8 vCPUs (AMD EPYC).", "rev-vdW-DF2 single point (95 atoms): 84 s on 16 vCPUs (AMD EPYC).", "vdW-DF2 relaxation (95 atoms): 426 s on 16 vCPUs (AMD EPYC).", "vdW-DF2 single point (95 atoms): 165 s on 16 vCPUs (Intel Xeon)."]}